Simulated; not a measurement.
{"formula": "ErCuSn", "space_group": "P6_3/mmc", "property": "optical response and colour of a metal", "method": {"name": "r²SCAN", "program": "our DFT code", "known_error": "In our tests on 21 metals, its reflectance near 633 nm missed the measured one by 4 percentage points in the median, but by 19 to 28 in copper, TiN and AuAl₂, and in an earlier test by 38 in VN."}, "notes": ["The spectrum is that of independent particles, without local fields or spin–orbit coupling. The free electrons' damping isn't calculated, but taken as 0.1 eV. The transitions between bands are smeared by 0.1 eV, and their lifetimes, which would smooth peaks and dips, are left out.", "A reflectance is a flat surface's at normal incidence, and the colour is that of its mirror reflection in daylight. They and ε are means over polarisations. The film is free-standing and has that mean ε, and the sunlight is AM1.5G. The sphere is far smaller than the wavelength, and a value for a range is a mean over photon energy. The dip is the lowest clear local minimum from 390 to 750 nm, and its place is only rough.", "r²SCAN puts the filled d bands of Cu too high, so any transitions from them begin too low, in a true metal by some tenths of an eV. The 4f electrons of Er are held in the core, so every transition from or to them is missing.", "The lowest plasmon is taken as the first energy at which ε₁ rises through zero with an ε₂ under 2, or under 5 if that zero is sharp. The strongest peak of energy loss can lie far higher. Over 8 eV ε₁ often grazes zero, so the plasmon can be many eV wide, and another zero could have counted. Its energy hasn't been tested against measurement.", "The remaining notes are on the crystal's structure and ground state.", "A real form can lie above another if it is made at high pressure or temperature. DFT can also misrank two forms, as r²SCAN puts rutile above anatase, and hcp Co above bcc.", "Er is calculated as trivalent, with its 4f electrons held in the core, so their moment and levels are left out. Its PAW file is pslibrary's, regenerated with an added f projector that was set by agreement with VASP.", "The ground state's values with spin–orbit coupling are our DFT code's without it, plus the changes that VASP finds in r²SCAN, since our DFT code can't add it with our PAW files that hold 4f electrons in the core."], "structure": {"cell": {"a": 4.456, "c": 7.363}, "sites": [["Er", "2a", 0, 0, 0], ["Cu", "2c", "1/3", "2/3", 0.25], ["Sn", "2d", "1/3", "2/3", 0.75]], "relaxed_in": "r²SCAN", "starting_structure": "a calculated one from the Materials Project"}, "values": {"unscreened_plasma_energy_of_free_electrons_eV": 3.38, "least_unscreened_plasma_energy_over_polarisations_eV": 2.36, "polarisation_of_plasmon_and_onset": "across c", "lowest_plasmon_eV": 14.11, "interband_onset_eV": null, "reflectance_percent": {"450 nm": 35, "550 nm": 48, "633 nm": 62, "650 nm": 63}, "permittivity_at_633_nm": {"ε1": -6.0, "ε2": 17}, "dip_in_reflectance": {"wavelength_nm": 440, "reflectance_percent": 34}, "interband_ε2": {"0.5 eV": 12, "0.75 eV": 29, "1 eV": 49, "1.25 eV": 26, "1.5 eV": 22, "2 eV": 15, "3 eV": 9.7, "5 eV": 9.7}, "plasmonic_quality_−ε1/ε2_at_633_nm": 0.35, "colour_CIELAB": {"L*": 76, "a*": 7, "b*": 17, "C*": 18}, "sunlight_absorbed_by_an_opaque_piece_percent": 46, "daylight_through_a_10_nm_film_percent": 37, "width_of_hyperbolic_range_eV": 0.2, "absorption_of_a_small_sphere_in_water_um2_per_um3": {"400 to 700 nm": 20, "700 to 1350 nm": 4.7}, "mean_interband_ε2_from_800_to_2500_nm": 30}, "ground_state": {"method": "r²SCAN", "program": "our DFT code", "energy_above_hull_meV_per_atom": 80, "magnetic_order_without_4f_moments": "none"}, "notes_on_the_results": {"notes": ["The free electrons' plasma energy is 3.38 eV (3.8 across c and 2.4 along c). The plasmon is given for light polarised across c, where the crystal conducts best. That polarisation's ε₁ first rises through zero at 0.70 eV, but with an ε₂ of 16 that is too damped to count as a plasmon. The lowest zero that is sharp, or has little loss, is the plasmon at 14.11 eV.", "Up to 8 eV, the mean ε₂ of the transitions between bands has local peaks of 56 at 0.9 eV and 13 at 4.4 eV. For light polarised across c, the ε₂ of the transitions between bands is already over 1 at 0.3 eV, the lowest energy that is looked at, so no onset is given. A clear window, in which it stays under 1 just above the plasmon, is looked for only where the plasmon lies under 5 eV.", "At 633 nm, by axis, ε is −3.3 + 21i across c and −11 + 9.0i along c. Depending on the polarisation, it reflects 58% across c and 72% along c, a contrast of 14 points.", "Between 0.5 and 5 eV, a small sphere of it in water absorbs with its most prominent peak at 2.39 eV, where its cross-section for each volume is 25 μm² per μm³ and ε is −1.7 + 6.9i for the polarisation that absorbs most. By 5 eV that cross-section has risen further, to 54. The sphere's plasmon needs ε₁ near −3.5 and a small ε₂.", "From 0.38 eV to 0.58 eV the crystal is hyperbolic: ε₁ is negative for one polarisation and positive for another, and in both larger in size than ε₂. The loss matters least at 0.44 eV, where ε is −51 + 29i across c and 35 + 19i along c. Its lower end is set by the positive ε₁, and just beyond it ε is 22 + 23i along c. Its upper end is set by the negative ε₁, and just beyond it ε is −16 + 17i across c.", "The remaining notes are on the crystal's structure and ground state.", "The crystal lies 80 meV per atom above another structure of this formula, one built by analogy with a form of ErAuSn, in space group F-43m."]}, "run_times": {"this_property": ["Our DFT code, r²SCAN single point with independent-particle optics (6 atoms, 600 k-points, 47 empty bands): 9.7 min on 4 vCPUs (AMD EPYC)."]}}